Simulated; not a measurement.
{"formula": "Tl2PuF6", "space_group": "P4_2/mnm", "property": "refractive index and optical absorption", "method": {"name": "r²SCAN by independent particles, moved to HSE06's gap, without excitons, local fields, phonons or spin–orbit coupling", "program": "dft", "known_error": "We have no test on magnets, and in our tests on 54 other crystals with direct gaps over 1.2 eV, it missed the refractive index measured below the gap by 3% on average."}, "notes": ["Spin–orbit coupling, which is left out, splits a partly filled f shell, and may change the gap and this spectrum markedly.", "The onsets share the error of HSE06's gap. We have no test on such magnets, and in our tests on four magnetic dioxides of actinides HSE06 missed the measured gap by 0.3 eV on average.", "The remaining notes are on the crystal's structure and ground state.", "A partly filled 5f shell has several states in r²SCAN, and a calculation can end in one that is up to 0.1 eV per atom above the lowest, with another gap and another ranking of the magnetic orders.", "r²SCAN puts the filled 5f levels of plutonium too high and the empty ones too low, so the real gap may be much wider than r²SCAN's, as it was by 1.5 to 2 eV in our tests of three dioxides.", "r²SCAN can choose the wrong magnetic order, or give one to a crystal that really has none."], "caution": "Some of these results are doubtful; see the notes after them.", "structure": {"cell": {"a": 5.743, "c": 12.399}, "sites": [["Tl", "4e", 0, 0, 0.3348], ["Pu", "2a", 0, 0, 0], ["F", "4f", 0.2681, 0.2681, 0], ["F", "8j", 0.3255, 0.3255, 0.3686]], "relaxed_in": "r²SCAN", "starting_structure": "a calculated one from the Alexandria database"}, "values": {"refractive_index_at_long_wavelengths": 1.61, "electronic_permittivity": 2.59, "refractive_index_at_589_nm": 1.63, "refractive_index_at_589_nm_by_polarisation": {"across c": 1.62, "along c": 1.65}, "birefringence_at_long_wavelengths": 0.024, "birefringence_at_589_nm": 0.024, "abbe_number": 37, "onset_of_direct_absorption_at_1_per_μm_eV": 3.41, "onset_above_band_gap_eV": 0.09, "onset_of_direct_absorption_at_10_per_μm_eV": 5.76, "direct_absorption_at_589_nm_per_μm": 0, "efficiency_of_an_ideal_solar_cell_0.5_μm_thick_by_direct_absorption_percent": 0.7}, "ground_state": {"method": "r²SCAN", "program": "dft", "energy_above_hull_meV_per_atom": 65, "magnetic_order": "ferromagnetic", "kind_of_order_is_decided_in_this_method": false}, "notes_on_the_results": {"notes": ["Every transition is moved up by 1.79 eV, which makes the least direct gap 3.35 eV, as in HSE06. The band gap in HSE06 is 3.31 eV, and without phonons nothing is absorbed between the two.", "The transition across r²SCAN's least direct gap, at R, is forbidden or nearly so: its Kane energy 2|p|²/m is under 0.01 eV. No transition at that point up to 3.0 eV higher has a mean Kane energy of 1 eV.", "Some polarisation reaches 1 per μm at 3.35 eV, and each has done so by 4.03 eV. But they don't all reach it at once until 4.75 eV. By axis, it is first reached at 4.03 eV across c and 3.35 eV along c.", "Up to 10 eV, the mean ε₂, smoothed by 0.1 eV, has 5 peaks, of which the lowest in energy and the most prominent are 0.45 at 4.9 eV, 0.54 at 5.8 eV, 4.1 at 8.0 eV and 2.7 at 9.3 eV.", "The shift exceeds the gap that it corrects, so the strength of the absorption near the edge is uncertain. Where that absorption is strong, the index is uncertain too, even at long wavelengths. In a magnet one shift for all transitions is crude, and those within an ion's own shell, which colour many such crystals, are missing. With Tl and Pu, spin–orbit coupling could lower the edge by anything from almost nothing to about 1.2 eV, and no value from this spectrum is corrected for that. If p, d or f levels of Tl and Pu form a band edge, spin–orbit coupling mixes them, which can brighten a weak or forbidden transition, though not one that parity forbids, and can shrink the spread between polarisations. r²SCAN misplaces the f levels of Pu, so the transitions from or to them are unreliable.", "The remaining notes are on the crystal's structure and ground state.", "The crystal lies 65 meV per atom above another structure of this formula, one built by analogy with a form of Tl₂NpF₆, in space group Cmcm.", "The ground state's moments on plutonium are the spins alone, without the orbital moments that spin–orbit coupling brings. The real moments on plutonium, and their order, may be quite different, or they may vanish.", "The magnetic order is undecided, since the lowest states are too close to rank with confidence."]}, "run_times": {"this_property": ["HSE06 single point with band energies, 2 runs (18 atoms, 16 k-points, bands at 5 k-points, spin-polarised): 3.2 min each on 16 vCPUs.", "PBEsol+U single point, 2 runs (18 atoms, 8 k-points, spin-polarised): 17 to 23 s each on 4 vCPUs (Intel Xeon).", "PBEsol+U search for the lowest filling of the orbitals (18 atoms, 8 k-points, spin-polarised, light settings): 53 s on 4 vCPUs (Intel Xeon).", "r²SCAN single point with independent-particle optics, 2 runs (18 atoms, 128 k-points, spin-polarised): 42 s (1 k-point for the optics, 55 empty bands) and 7.4 min (101 empty bands, k·p interpolation between the k-points) on 16 vCPUs (Intel Xeon).", "Together these used 3.9 vCPU-hours."]}}